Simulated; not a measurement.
{"formula": "Co2PdNb4Se12", "space_group": "C2/m", "property": "Bader charges", "method": {"name": "r²SCAN+rVV10, with Bader's analysis of the density", "program": "our DFT code", "known_error": "In our tests on over 100 crystals, our DFT code's and VASP's mean charges of an element differed by 0.01 e in the median, and by about 0.3 e at most, in perchlorates, where our DFT code's match a calculation with all the electrons."}, "notes": ["Sites are numbered by element in the order of the structure's list, and are given only where an element's atoms differ by 0.05 e or more.", "A Bader charge is not an oxidation state: in a salt it's usually smaller, and in an alloy it also counts how the atoms share the space.", "Our own script averages the atoms' charges, and gives any maximum of the density on a bond between two like atoms of a non-metal or metalloid to those atoms.", "Electrons between the atoms, as in an electride, count as an atom's unless the density has a maximum there."], "caution": "The crystal's structure or ground state is in some doubt; see the notes after the results.", "structure": {"cell": {"a": 13.027, "b": 3.409, "c": 19.236, "beta": 108.44}, "sites": [["Co", "4i", 0.2287, 0, 0.2828], ["Pd", "2a", 0, 0, 0], ["Nb", "4i", 0.2579, 0, 0.5947], ["Nb", "4i", 0.3784, 0, 0.8503], ["Se", "4i", 0.0369, 0, 0.8831], ["Se", "4i", 0.1284, 0, 0.453], ["Se", "4i", 0.1926, 0, 0.0733], ["Se", "4i", 0.1868, 0, 0.7648], ["Se", "4i", 0.378, 0, 0.3902], ["Se", "4i", 0.4019, 0, 0.7193]], "relaxed_in": "r²SCAN+rVV10", "starting_structure": "a calculated one from the Materials Project"}, "values": {"mean_charges_e": {"Co": 0.25, "Pd": 0.1, "Nb": 1.62, "Se": -0.59}, "charges_of_unlike_sites_e": {"Se1": -0.58, "Se2": -0.78, "Se3": -0.55, "Se4": -0.44, "Se5": -0.58, "Se6": -0.62}, "mean_basin_volumes_Å3": {"Co": 11.2, "Pd": 18.6, "Nb": 13.0, "Se": 26.0}}, "ground_state": {"method": "r²SCAN+rVV10", "program": "our DFT code", "energy_above_hull_meV_per_atom": 0, "magnetic_order": "none"}, "notes_on_the_results": {"notes": ["The remaining notes are on the crystal's structure and ground state.", "The ground state's bands, in r²SCAN+rVV10, touch or overlap only slightly, and that functional can close a real gap."]}, "run_times": {"this_property": ["Our DFT code, r²SCAN+rVV10 single point with Bader charges (19 atoms, 216 k-points): 43 s on 16 vCPUs (AMD EPYC)."]}}